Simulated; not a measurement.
{"conductor": "NiAl (CsCl type)", "boundary": "Σ11 (113)[1-10] symmetric tilt boundary", "disorientation_deg": 50.5, "series": ["The resistance of grain boundaries in NiAl (CsCl type): symmetric tilt about [1-10]", "The resistance of grain boundaries in NiAl (CsCl type): symmetric tilt about [11-2]", "The resistance of grain boundaries in NiAl (CsCl type): the misorientation of the (113) twin, on other planes through [1-10]", "The resistance of the Σ11 (113)[1-10] symmetric tilt boundary in cubic conductors"], "method": "Landauer transmission at zero bias between two semi-infinite perfect crystals, from plane-wave PAW DFT in our DFT code, in r²SCAN, PBEsol and LAK (the meta-GGA of Lebeda, Aschebrock and Kümmel), all on one structure. The junction's potential comes from a slab of 112 atoms, with about 15 Å or more of each crystal, k-points that span 38 Å or more, a Gaussian smearing of 0.1 eV and no search for lower electronic states. The program then solved that slab again with Fermi–Dirac occupations at 300 K, on k-points that it chose for an error of 1% in the resistance (472 inequivalent ones in r²SCAN, where the table of runs counts the first run's). Each crystal's potential comes from a bulk run of its own. The plane waves fade out smoothly around 480 eV in r²SCAN, 360 eV in PBEsol and 570 eV in LAK. The conductance per area, G, is averaged over the electrons' energies at 300 K, with the atoms at rest, and is summed over 436 inequivalent k-points in r²SCAN, which the program refined. With G₁ and G₂ the perfect crystals' ballistic conductances, the specific resistance is 1/G − (1/G₁ + 1/G₂)/2, a formula that takes the arriving electrons' directions to be randomised. 1 fΩ m² is 10⁻¹⁵ Ω m².", "structure_found_by": "The clean boundary is flat, ordered and at 0 K. 634 trials on interatomic potentials, ranked by the learned potential PET-MAD, proposed its forms, at the crystal's own composition. r²SCAN relaxed the best in a periodic bicrystal, whose boundaries are about 12 Å apart, and this is the lowest that ended soundly, or the simplest that ties with it. It was then set between two perfect crystals at r²SCAN's lattice, which were held at the offset of that bicrystal's grains, and r²SCAN relaxed the 18 Å between them again, in a slab with about 7 Å or more of each.", "tests": "On 15 ordered grain boundaries in 11 conductors, 25 Å of each crystal in the slab changed the resistance by at most 0.5%. Relaxing a region about 10 Å thicker around each of those boundaries changed its resistance by at most 2%. As a second code, SIESTA with TBtrans repeated 200 of our smaller ordered boundaries in PBEsol, on the same structures and by the same formula. Of those, 95 had a guest, and 183 were drawn at random. It gave no result on 2 more. Our DFT code's whole resistance differed from SIESTA's by a median 1.3%, and by at most 20%.", "lab_check": "We found no usable measurement of the resistance of a boundary or fault in such a compound. On elemental metals' clean boundaries this method missed its lab check, as in earlier studies, since real polycrystals resisted up to several times as much.", "results": {"r²SCAN": {"specific_resistance_fOhm_m2": 0.479, "conductance_per_fOhm_m2": 0.6842, "perfect_crystal's_ballistic_conductance_per_fOhm_m2": 1.02, "percent_of_channels_reflected": 32.8, "program's_estimate_of_the_k_sum's_error_in_the_conductance_percent": 0.6}, "PBEsol": {"specific_resistance_fOhm_m2": 0.446, "conductance_per_fOhm_m2": 0.7018, "perfect_crystal's_ballistic_conductance_per_fOhm_m2": 1.02, "percent_of_channels_reflected": 31.3, "program's_estimate_of_the_k_sum's_error_in_the_conductance_percent": 0.6}, "LAK": {"specific_resistance_fOhm_m2": 0.531, "conductance_per_fOhm_m2": 0.6599, "perfect_crystal's_ballistic_conductance_per_fOhm_m2": 1.02, "percent_of_channels_reflected": 35.0, "program's_estimate_of_the_k_sum's_error_in_the_conductance_percent": 0.6}}, "range_across_methods_as_percent_of_their_mean": 17.4, "resistivity_that_one_such_boundary_across_a_line_every_10_nm_would_add_uOhm_cm": {"r²SCAN": 4.79, "PBEsol": 4.46, "LAK": 5.31}, "copper_calculated_likewise": {"boundary": "Σ5 (210)[001] symmetric tilt boundary", "specific_resistance_fOhm_m2": {"r²SCAN": 0.142, "PBEsol": 0.14, "LAK": 0.146}, "this_boundary's_over_that": {"r²SCAN": 3.4, "PBEsol": 3.2, "LAK": 3.6}}, "the_boundary": {"about": "In r²SCAN, for the clean boundary in the periodic bicrystal. A bond joins unlike atoms within 3.1 Å. An atom is disturbed if its neighbours lie, as a root mean square, over a tenth of the shortest bond from their places in either grain.", "lattice_constants_A": [2.864, 2.864, 2.864], "energy_J_m2": 1.142, "excess_volume_A3_per_A2": 0.3, "repeat's_area_A2": 27.2, "the_boundary's_plane_is": "no mirror or glide plane", "disturbed_atoms_per_nm2": 40.4, "net_bonds_missing_per_nm2": 7.4, "shortest_distances_A": {"bicrystal": {"Al–Al": 2.63, "Al–Ni": 2.3, "Ni–Ni": 2.44}, "bulk": {"Al–Al": 2.86, "Al–Ni": 2.48, "Ni–Ni": 2.86}}}, "its_electrons": {"method": "r²SCAN", "percent_reflected_at_0.15_eV_below_the_Fermi_level_at_it_and_0.15_eV_above": [33, 33, 32], "least_and_most_Bader_charge_e": {"between_the_crystals": {"Ni": [-2.17, -1.57], "Al": [1.63, 1.97]}, "in_the_lower_crystal": {"Al": 1.94, "Ni": -1.94}}}, "structure": {"repeat_in_the_plane_A": [[4.05, 0.0, 0.0], [2.025, 6.7161, 0.0]], "lower_crystal": {"fills_the_heights_below_A": 3.186, "vectors_A": [[4.05, 0.0, 0.0], [2.025, 6.7161, 0.0], [2.025, 1.8317, 0.8635]], "atoms_A": [["Ni", 5.062, 3.458, 5.992], ["Al", 5.062, 4.679, 8.151]]}, "atoms_between_A": [["Ni", 5.062, 4.686, 3.394], ["Al", 1.012, 2.248, 3.843], ["Ni", 3.037, 6.518, 4.244], ["Al", 3.037, 4.061, 4.7], ["Ni", 3.037, 1.619, 5.135], ["Al", 5.062, 5.888, 5.547], ["Ni", 5.062, 3.454, 6.037], ["Al", 1.012, 1.017, 6.415], ["Ni", 3.037, 5.292, 6.833], ["Al", 3.037, 2.864, 7.327], ["Ni", 3.037, 0.379, 7.679], ["Al", 5.062, 4.646, 8.164], ["Ni", 1.012, 2.219, 8.591], ["Al", 3.037, 6.485, 8.971], ["Ni", 3.037, 4.151, 9.68], ["Al", 3.037, 1.66, 9.834], ["Ni", 5.062, 5.865, 10.218], ["Al", 5.062, 3.448, 10.8], ["Ni", 1.012, 0.991, 11.006], ["Ni", 3.037, 2.736, 12.151], ["Al", 3.037, 5.186, 12.19], ["Al", 3.037, 0.328, 12.19], ["Ni", 1.012, 0.728, 13.427], ["Al", 1.012, 3.231, 13.557], ["Ni", 5.062, 5.703, 14.112], ["Al", 3.037, 1.507, 14.547], ["Ni", 3.037, 3.993, 14.662], ["Al", 3.037, 6.29, 15.433], ["Ni", 1.012, 2.021, 15.792], ["Al", 5.062, 4.46, 16.184], ["Ni", 3.037, 0.199, 16.707], ["Al", 3.037, 2.682, 17.048], ["Ni", 3.037, 5.103, 17.542], ["Al", 1.012, 0.834, 17.97], ["Ni", 1.012, 3.275, 18.333], ["Al", 5.062, 5.702, 18.83], ["Ni", 3.037, 1.435, 19.25], ["Al", 3.037, 3.869, 19.673], ["Ni", 3.037, 6.32, 20.13], ["Al", 1.012, 2.054, 20.532], ["Ni", 5.062, 4.494, 20.983], ["Al", 3.037, 0.217, 21.406]], "upper_crystal": {"fills_the_heights_above_A": 21.618, "vectors_A": [[-4.05, 0.0, 0.0], [-2.025, -6.7161, 0.0], [-2.025, -1.8317, 0.8635]], "atoms_A": [["Ni", 1.012, 3.258, 18.38], ["Al", 1.012, 2.037, 20.539]]}}, "run_times": ["r²SCAN relaxation between two leads, in our DFT code (74 atoms): 9 s on one H200.", "r²SCAN transmission in our DFT code (112 atoms): 186 s on one H200.", "PBEsol transmission in our DFT code (112 atoms): 141 s on one H200.", "LAK transmission in our DFT code (112 atoms): 246 s on one H200."]}